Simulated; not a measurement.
{"material": "amorphous Al₀.₉Mg₀.₁O₁.₄₅ on monolayer MoSe₂", "family": "amorphous insulators on monolayer channels", "design": {"channel": "MoSe2", "host": "Al", "guest": "Mg", "share": 0.1, "nitrogen": 0}, "what": "one periodic stack of amorphous Al₀.₉Mg₀.₁O₁.₄₅ and monolayer MoSe₂, with two interfaces", "formula": "Al54Mg6Mo12H8O91Se24", "method": "A stack is periodic, with one perfect trigonal prismatic sheet of 12 formula units between the two faces of a film of the insulator. The film was melted and quenched alone by the learned potential PET-MAD, with every mass set to 25 u, and four hydrogens on each face, which extra anions balance (two H₂O in an oxide). Restraints kept it within 21 Å, the anions apart, and each hydrogen on an anion near its face. That potential, with D3's dispersion, laid the sheet on the film and set the stack's height. Then r²SCAN+rVV10 relaxed its atoms for up to about eight steps at Γ, and r²SCAN at one other k-point lined up the sheet and the film's middle by the potentials at their atoms. The insulator's edges are medians over 6 cells of the glass alone, which PET-MAD quenched and r²SCAN relaxed. They are from PBE0 with 1/ε∞ of exact exchange, in one snapshot of PET-MAD's zero-point and 300 K vibrations. The sheet is cut from the 2H crystal, as r²SCAN+rVV10 relaxes that. Its edges are the free sheet's in HSE06, each moved as spin–orbit coupling moves r²SCAN's. The code is our DFT code, but for the crystal, the spin–orbit shifts and the glass's ε∞, which are VASP's.", "check_against_measurements": {"summary": "This method failed its check, against 20 barriers for holes by photoemission on MoS₂ and WS₂ of one or more layers. A change of insulator was 1.31 eV off (root mean square), where 0.5 was allowed and predicting no change gives 1.28. The values were 1.0 eV off, and the worst, one each of TiO₂ and ZnO, 2.5 eV. Three changes of channel on silica were 0.95 eV off, against 0.57. Six conduction edges by internal photoemission were from 0.4 eV too low to 1.4 eV too high. These figures are from before hydrogen was tethered to the anions in the melt. The channel's gap, which the barrier for electrons subtracts, is unchecked, as are the density, the permittivity and the bonds.", "properties": {}}, "caveats": ["The barriers rest on the dipoles of the film's faces, which the potential and the assumed amount of hydrogen set, and the standard errors leave that out. The potential feels no long-range field, and nothing keeps a film unpolarised. So a stack's barriers are for the film's middle, between faces whose own can differ by 2 eV. An insulator that is grown on a sheet may meet it quite differently, and its screening of the sheet's gap isn't included.", "A stack has a gap if r²SCAN gives it over 0.3 eV at its one k-point. The others are averaged in, and the mean is unsound if they are the majority.", "By our own rule, a cell is partly crystallised if its cations' strongest Bragg peak is over half a perfect crystal's. Glassy ones have 0.15 to 0.4 of it, and some lie between.", "The hybrid's gaps of these glasses can miss those of real films by about 2 eV either way. Silica's is 9.9 eV against a measured 8.9 (Afanas'ev and Stesmans, 2000).", "The quick quench leaves defects in some films, such as molecules of water, or silicon with under four anions."], "this_stack": {"electron_barrier_ev": 0.834, "hole_barrier_ev": 4.449, "r2scan_gap_at_one_k_point_ev": 2.001}, "mean_of_all_stacks": {"electron_barrier_ev": 1.892, "hole_barrier_ev": 3.392, "percent_with_a_gap": 100.0}, "partly_crystallised": false, "strongest_bragg_peak_of_the_cations": 0.251, "closest_pair_across_without_hydrogen": {"atoms": "Se–O", "angstrom": 2.92}, "hydrogens_on_no_anion": 0, "oxygens_with_two_or_more_hydrogens": 0, "quench_ps": 14.4, "structure_from_learned_potential": {"lattice_angstrom": [[11.46, 0.0, 0.0], [-5.73, 9.924, 0.0], [0.0, 0.0, 26.765]], "sites_fractional": [["Mo", 0.1583, 0.678, 0.062], ["Se", 0.8228, 0.3454, 0.0027], ["Se", 0.8246, 0.3458, 0.1246], ["Mo", 0.3246, 0.0113, 0.0621], ["Se", 0.9922, 0.6783, 0.0], ["Se", 0.9926, 0.6794, 0.1239], ["Mo", 0.1586, 0.178, 0.0621], ["Se", 0.8259, 0.8461, 0.9997], ["Se", 0.8247, 0.8437, 0.1236], ["Mo", 0.3245, 0.511, 0.0618], ["Se", 0.9915, 0.178, 0.0011], ["Se", 0.9916, 0.1776, 0.1244], ["Mo", 0.4914, 0.8447, 0.0619], ["Se", 0.1567, 0.5099, 0.0002], ["Se", 0.1589, 0.512, 0.124], ["Mo", 0.4913, 0.3453, 0.0619], ["Se", 0.1588, 0.0121, 0.0], ["Se", 0.1579, 0.0111, 0.1238], ["Mo", 0.6582, 0.6788, 0.0611], ["Se", 0.3244, 0.3441, 1.0], ["Se", 0.3244, 0.3453, 0.1236], ["Mo", 0.8245, 0.011, 0.0624], ["Se", 0.4903, 0.6779, 0.9997], ["Se", 0.4917, 0.6777, 0.1233], ["Mo", 0.6573, 0.1776, 0.063], ["Se", 0.3247, 0.8447, 0.0002], ["Se", 0.325, 0.8447, 0.1236], ["Mo", 0.8255, 0.5135, 0.0624], ["Se", 0.4917, 0.1782, 0.0002], ["Se", 0.4903, 0.1785, 0.1241], ["Mo", 0.9922, 0.845, 0.0618], ["Se", 0.6582, 0.5112, 0.9997], ["Se", 0.6593, 0.5142, 0.1225], ["Mo", 0.9914, 0.3449, 0.0628], ["Se", 0.659, 0.0126, 0.0005], ["Se", 0.6575, 0.0102, 0.1243], ["Al", 0.3808, 0.5753, 0.339], ["O", 0.2638, 0.9955, 0.5838], ["O", 0.6283, 0.4292, 0.4849], ["O", 0.7853, 0.1919, 0.561], ["O", 0.5465, 0.4697, 0.5781], ["O", 0.3727, 0.4529, 0.2936], ["O", 0.6192, 0.7091, 0.7324], ["Al", 0.7143, 0.6031, 0.589], ["O", 0.8188, 0.9697, 0.6771], ["Al", 0.1967, 0.0495, 0.2911], ["O", 0.2891, 0.8392, 0.5017], ["Al", 0.9902, 0.541, 0.7985], ["O", 0.3119, 0.0765, 0.8384], ["O", 0.6039, 0.8731, 0.4042], ["Al", 0.6499, 0.0513, 0.7851], ["O", 0.0374, 0.9211, 0.2907], ["O", 0.475, 0.9931, 0.7783], ["Al", 0.0198, 0.7909, 0.7444], ["O", 0.0357, 0.4663, 0.4392], ["Al", 0.915, 0.9252, 0.3256], ["Al", 0.9135, 0.2986, 0.4482], ["Al", 0.4323, 0.8432, 0.6311], ["Al", 0.337, 0.2411, 0.6911], ["Al", 0.2276, 0.2951, 0.2846], ["O", 0.9529, 0.2182, 0.3967], ["O", 0.2482, 0.181, 0.2505], ["Al", 0.6128, 0.1111, 0.5532], ["Al", 0.2015, 0.5883, 0.4177], ["O", 0.7677, 0.7349, 0.6314], ["Mg", 0.9715, 0.7959, 0.6313], ["O", 0.4974, 0.0058, 0.6025], ["O", 0.9783, 0.2113, 0.7182], ["O", 0.8666, 0.0354, 0.3016], ["Al", 0.5409, 0.7101, 0.4323], ["O", 0.4137, 0.6595, 0.8125], ["O", 0.5635, 0.0293, 0.4936], ["O", 0.4105, 0.9215, 0.421], ["Al", 0.1787, 0.0912, 0.3923], ["O", 0.3266, 0.8344, 0.6814], ["Al", 0.5851, 0.5382, 0.7181], ["O", 0.8811, 0.5391, 0.4994], ["Al", 0.7739, 0.6083, 0.4785], ["O", 0.6508, 0.5574, 0.3069], ["O", 0.7426, 0.2565, 0.4391], ["Al", 0.3957, 0.4109, 0.6109], ["O", 0.4031, 0.1314, 0.6791], ["O", 0.0567, 0.742, 0.5737], ["Al", 0.5762, 0.091, 0.4289], ["Al", 0.9942, 0.1161, 0.6659], ["Al", 0.228, 0.8331, 0.562], ["O", 0.1056, 0.505, 0.8367], ["Al", 0.767, 0.8721, 0.7339], ["O", 0.2848, 0.4694, 0.6052], ["O", 0.511, 0.2061, 0.4151], ["O", 0.7041, 0.713, 0.8333], ["O", 0.7471, 0.5097, 0.4003], ["O", 0.1713, 0.6583, 0.7637], ["O", 0.637, 0.1219, 0.8462], ["O", 0.0871, 0.09, 0.5394], ["O", 0.2801, 0.0505, 0.3477], ["O", 0.7269, 0.1996, 0.7501], ["O", 0.8874, 0.8266, 0.7497], ["Al", 0.1744, 0.6872, 0.6996], ["O", 0.555, 0.0594, 0.3543], ["Al", 0.9677, 0.1014, 0.439], ["O", 0.0269, 0.4713, 0.5757], ["Al", 0.9151, 0.0602, 0.8279], ["Al", 0.7986, 0.2638, 0.8506], ["O", 0.3568, 0.2558, 0.5139], ["O", 0.9254, 0.2282, 0.8238], ["O", 0.1515, 0.3154, 0.9005], ["O", 0.5158, 0.4907, 0.7784], ["O", 0.8333, 0.42, 0.8292], ["Al", 0.674, 0.6075, 0.373], ["O", 0.2129, 0.0103, 0.447], ["Al", 0.1539, 0.0232, 0.8114], ["Mg", 0.7139, 0.3717, 0.7675], ["O", 0.1558, 0.7164, 0.4112], ["O", 0.566, 0.7874, 0.4975], ["Al", 0.1965, 0.5572, 0.6014], ["O", 0.7014, 0.4864, 0.7115], ["Al", 0.2483, 0.5727, 0.7943], ["O", 0.6898, 0.6875, 0.4406], ["O", 0.3971, 0.7335, 0.3321], ["O", 0.8242, 0.5428, 0.604], ["Mg", 0.9688, 0.5997, 0.4324], ["O", 0.5074, 0.5889, 0.3805], ["O", 0.1868, 0.2171, 0.3466], ["Al", 0.4236, 0.1157, 0.6138], ["Mg", 0.2508, 0.4485, 0.6845], ["O", 0.9932, 0.9897, 0.3881], ["Al", 0.1719, 0.0831, 0.5941], ["O", 0.9259, 0.455, 0.7397], ["O", 0.2174, 0.4813, 0.3708], ["O", 0.2171, 0.4313, 0.7564], ["Al", 0.0992, 0.3083, 0.3609], ["Al", 0.1443, 0.2545, 0.7516], ["O", 0.8496, 0.327, 0.6578], ["O", 0.9419, 0.1929, 0.4902], ["Al", 0.4859, 0.8807, 0.3655], ["Al", 0.5186, 0.3391, 0.533], ["Al", 0.8802, 0.2894, 0.7194], ["O", 0.5429, 0.2717, 0.8013], ["O", 0.8483, 0.0368, 0.8885], ["Al", 0.4643, 0.1507, 0.3514], ["O", 0.1767, 0.2358, 0.684], ["Al", 0.5096, 0.4125, 0.2803], ["O", 0.379, 0.3559, 0.8634], ["Al", 0.9304, 0.1115, 0.5493], ["O", 0.8544, 0.9404, 0.4664], ["O", 0.5338, 0.4211, 0.2175], ["O", 0.2953, 0.7336, 0.588], ["Mg", 0.8562, 0.5023, 0.6761], ["Al", 0.4739, 0.1075, 0.8241], ["Al", 0.4278, 0.3278, 0.805], ["O", 0.8033, 0.775, 0.357], ["O", 0.1662, 0.5544, 0.6656], ["Al", 0.2428, 0.8728, 0.4416], ["O", 0.3635, 0.6724, 0.446], ["Al", 0.6595, 0.3562, 0.4323], ["O", 0.9309, 0.7422, 0.4479], ["O", 0.1691, 0.9394, 0.7557], ["O", 0.3256, 0.2315, 0.6138], ["O", 0.437, 0.4341, 0.6771], ["O", 0.3087, 0.2436, 0.7565], ["O", 0.0796, 0.1305, 0.7979], ["Al", 0.7264, 0.8647, 0.6261], ["Al", 0.0474, 0.3495, 0.8674], ["O", 0.957, 0.6813, 0.7978], ["O", 0.499, 0.2813, 0.3137], ["O", 0.0754, 0.307, 0.2918], ["Al", 0.8666, 0.7663, 0.8176], ["O", 0.0457, 0.9977, 0.638], ["Al", 0.2104, 0.1354, 0.4904], ["Al", 0.9069, 0.3031, 0.6025], ["O", 0.7537, 0.6936, 0.532], ["O", 0.5478, 0.223, 0.5667], ["Al", 0.8648, 0.8312, 0.4202], ["O", 0.7945, 0.9452, 0.5654], ["O", 0.9847, 0.1998, 0.6081], ["O", 0.757, 0.9747, 0.7829], ["O", 0.5571, 0.8043, 0.6309], ["O", 0.898, 0.3005, 0.9075], ["O", 0.0292, 0.7134, 0.6878], ["Al", 0.7326, 0.8334, 0.5128], ["O", 0.9886, 0.9214, 0.8412], ["Al", 0.5575, 0.6551, 0.7989], ["Mg", 0.3491, 0.9796, 0.7277], ["O", 0.1484, 0.1869, 0.4408], ["Al", 0.9476, 0.5702, 0.5587], ["Al", 0.4471, 0.8437, 0.4795], ["H", 0.4863, 0.341, 0.1977], ["H", 0.731, 0.6017, 0.2869], ["H", 0.7955, 0.0417, 0.3182], ["H", 0.9949, 0.2186, 0.2846], ["H", 0.8301, 0.9556, 0.9054], ["H", 0.2325, 0.3179, 0.887], ["H", 0.8807, 0.212, 0.9194], ["H", 0.4199, 0.4492, 0.8727]]}, "structure_after_r2scan": {"lattice_angstrom": [[11.46, 0.0, 0.0], [-5.73, 9.924, 0.0], [0.0, 0.0, 26.765]], "sites_fractional": [["Mo", 0.1595, 0.7106, 0.0633], ["Se", 0.8253, 0.3794, 0.0029], ["Se", 0.8256, 0.3787, 0.1263], ["Mo", 0.325, 0.0434, 0.063], ["Se", 0.993, 0.7113, 0.0013], ["Se", 0.994, 0.7121, 0.1257], ["Mo", 0.1606, 0.211, 0.0639], ["Se", 0.8268, 0.8787, 0.0017], ["Se", 0.8262, 0.8768, 0.1256], ["Mo", 0.3257, 0.5439, 0.0633], ["Se", 0.9936, 0.2105, 0.0031], ["Se", 0.9935, 0.211, 0.1264], ["Mo", 0.4929, 0.8779, 0.0633], ["Se", 0.158, 0.5425, 0.0013], ["Se", 0.16, 0.5447, 0.1257], ["Mo", 0.4937, 0.3789, 0.0637], ["Se", 0.1594, 0.045, 0.0009], ["Se", 0.1598, 0.0436, 0.1257], ["Mo", 0.6594, 0.7115, 0.063], ["Se", 0.3268, 0.3774, 0.0015], ["Se", 0.3268, 0.3785, 0.1259], ["Mo", 0.826, 0.0442, 0.0643], ["Se", 0.492, 0.7108, 0.001], ["Se", 0.4928, 0.711, 0.1253], ["Mo", 0.6597, 0.211, 0.0641], ["Se", 0.326, 0.8772, 0.001], ["Se", 0.3259, 0.8774, 0.1252], ["Mo", 0.8263, 0.546, 0.0639], ["Se", 0.4935, 0.2115, 0.0015], ["Se", 0.4912, 0.2093, 0.1248], ["Mo", 0.9937, 0.8784, 0.0634], ["Se", 0.6597, 0.5447, 0.001], ["Se", 0.6608, 0.5476, 0.125], ["Mo", 0.9923, 0.3777, 0.0643], ["Se", 0.6607, 0.0455, 0.0016], ["Se", 0.6589, 0.0436, 0.126], ["Al", 0.3814, 0.567, 0.3379], ["O", 0.2623, 0.9885, 0.5833], ["O", 0.6295, 0.4216, 0.4846], ["O", 0.7846, 0.1841, 0.5608], ["O", 0.5455, 0.4623, 0.5774], ["O", 0.3743, 0.4444, 0.2931], ["O", 0.6177, 0.7025, 0.7315], ["Al", 0.7134, 0.5949, 0.5885], ["O", 0.8184, 0.9621, 0.6768], ["Al", 0.1972, 0.0361, 0.2894], ["O", 0.2879, 0.8307, 0.5014], ["Al", 0.986, 0.5319, 0.7987], ["O", 0.3082, 0.0638, 0.8383], ["O", 0.6034, 0.865, 0.404], ["Al", 0.6488, 0.0447, 0.7849], ["O", 0.0374, 0.9106, 0.2908], ["O", 0.4742, 0.9859, 0.7774], ["Al", 0.0173, 0.7821, 0.7445], ["O", 0.0368, 0.459, 0.4385], ["Al", 0.9148, 0.917, 0.3248], ["Al", 0.914, 0.2912, 0.4476], ["Al", 0.4312, 0.8366, 0.631], ["Al", 0.3365, 0.2348, 0.6914], ["Al", 0.2294, 0.286, 0.2839], ["O", 0.9535, 0.2112, 0.3961], ["O", 0.252, 0.1716, 0.2511], ["Al", 0.6118, 0.1036, 0.5534], ["Al", 0.2023, 0.5805, 0.4167], ["O", 0.7672, 0.7274, 0.6305], ["Mg", 0.9716, 0.7902, 0.6312], ["O", 0.4957, 0.9988, 0.6023], ["O", 0.9779, 0.2045, 0.7178], ["O", 0.8692, 0.0286, 0.3003], ["Al", 0.5409, 0.7019, 0.4319], ["O", 0.4111, 0.6538, 0.8107], ["O", 0.5634, 0.021, 0.4937], ["O", 0.4112, 0.9131, 0.4212], ["Al", 0.1788, 0.0844, 0.3914], ["O", 0.3247, 0.8277, 0.6809], ["Al", 0.5844, 0.5318, 0.7175], ["O", 0.8823, 0.5322, 0.4986], ["Al", 0.7746, 0.6005, 0.4776], ["O", 0.6526, 0.5527, 0.3062], ["O", 0.7427, 0.2483, 0.4382], ["Al", 0.3948, 0.4036, 0.6105], ["O", 0.4011, 0.1245, 0.6788], ["O", 0.0554, 0.734, 0.5734], ["Al", 0.5761, 0.0824, 0.4291], ["Al", 0.9938, 0.1092, 0.6657], ["Al", 0.227, 0.8261, 0.5618], ["O", 0.102, 0.4979, 0.8363], ["Al", 0.7659, 0.8652, 0.7339], ["O", 0.284, 0.4623, 0.6047], ["O", 0.51, 0.1963, 0.416], ["O", 0.7003, 0.7035, 0.8325], ["O", 0.7457, 0.5017, 0.3998], ["O", 0.1682, 0.6513, 0.763], ["O", 0.6348, 0.1148, 0.8458], ["O", 0.0869, 0.0831, 0.5388], ["O", 0.2799, 0.0419, 0.3469], ["O", 0.7244, 0.1902, 0.7484], ["O", 0.8851, 0.8182, 0.7494], ["Al", 0.173, 0.6803, 0.6992], ["O", 0.5534, 0.051, 0.3541], ["Al", 0.968, 0.0941, 0.4383], ["O", 0.0269, 0.464, 0.575], ["Al", 0.9141, 0.0534, 0.8284], ["Al", 0.7958, 0.2563, 0.852], ["O", 0.3575, 0.2486, 0.5122], ["O", 0.9222, 0.2212, 0.8244], ["O", 0.1535, 0.3122, 0.8988], ["O", 0.5145, 0.4836, 0.7775], ["O", 0.8287, 0.4103, 0.8288], ["Al", 0.6744, 0.6004, 0.3722], ["O", 0.213, 0.0024, 0.446], ["Al", 0.1509, 0.0147, 0.8117], ["Mg", 0.7112, 0.3623, 0.767], ["O", 0.1574, 0.709, 0.4106], ["O", 0.5661, 0.779, 0.4971], ["Al", 0.1963, 0.5504, 0.601], ["O", 0.6994, 0.4782, 0.7107], ["Al", 0.2447, 0.5661, 0.794], ["O", 0.6902, 0.6801, 0.4399], ["O", 0.3996, 0.7261, 0.3313], ["O", 0.8215, 0.5325, 0.603], ["Mg", 0.9703, 0.593, 0.4316], ["O", 0.5073, 0.5811, 0.3799], ["O", 0.1882, 0.2113, 0.3465], ["Al", 0.4219, 0.1096, 0.6134], ["Mg", 0.2489, 0.4408, 0.6841], ["O", 0.9934, 0.9824, 0.3873], ["Al", 0.1712, 0.077, 0.5937], ["O", 0.923, 0.4468, 0.7397], ["O", 0.2175, 0.4739, 0.3697], ["O", 0.2142, 0.4244, 0.756], ["Al", 0.0989, 0.3006, 0.3598], ["Al", 0.143, 0.2475, 0.7516], ["O", 0.8525, 0.3216, 0.6575], ["O", 0.9411, 0.1846, 0.4895], ["Al", 0.4863, 0.873, 0.3651], ["Al", 0.5184, 0.332, 0.5325], ["Al", 0.8794, 0.282, 0.7194], ["O", 0.5389, 0.2617, 0.7999], ["O", 0.8491, 0.0321, 0.8889], ["Al", 0.4643, 0.1434, 0.3521], ["O", 0.1762, 0.2283, 0.6836], ["Al", 0.5125, 0.4053, 0.2808], ["O", 0.3822, 0.3468, 0.864], ["Al", 0.9294, 0.1043, 0.5488], ["O", 0.8542, 0.9327, 0.4656], ["O", 0.5419, 0.4086, 0.2188], ["O", 0.2948, 0.727, 0.5878], ["Mg", 0.8545, 0.4939, 0.6758], ["Al", 0.4709, 0.098, 0.8239], ["Al", 0.4275, 0.3218, 0.8047], ["O", 0.8027, 0.7686, 0.3567], ["O", 0.166, 0.5483, 0.665], ["Al", 0.2434, 0.8652, 0.4411], ["O", 0.3634, 0.664, 0.4454], ["Al", 0.659, 0.3479, 0.4317], ["O", 0.9313, 0.7347, 0.4469], ["O", 0.1653, 0.9318, 0.7553], ["O", 0.3257, 0.2246, 0.6128], ["O", 0.4364, 0.4266, 0.6765], ["O", 0.3073, 0.238, 0.7565], ["O", 0.0778, 0.1232, 0.7978], ["Al", 0.7262, 0.8577, 0.6258], ["Al", 0.0453, 0.3433, 0.8677], ["O", 0.9537, 0.6726, 0.7978], ["O", 0.5022, 0.279, 0.3172], ["O", 0.0783, 0.3005, 0.2907], ["Al", 0.8634, 0.7579, 0.8176], ["O", 0.045, 0.9911, 0.6375], ["Al", 0.2103, 0.1273, 0.4898], ["Al", 0.907, 0.296, 0.6021], ["O", 0.7535, 0.6853, 0.5312], ["O", 0.5469, 0.2157, 0.5661], ["Al", 0.8653, 0.8241, 0.4195], ["O", 0.7948, 0.9373, 0.5649], ["O", 0.9844, 0.1923, 0.6075], ["O", 0.7562, 0.9679, 0.7828], ["O", 0.5569, 0.7987, 0.6303], ["O", 0.8973, 0.2992, 0.9084], ["O", 0.0273, 0.7055, 0.6874], ["Al", 0.7331, 0.8256, 0.5122], ["O", 0.9851, 0.9134, 0.8408], ["Al", 0.5537, 0.6469, 0.7983], ["Mg", 0.3461, 0.9727, 0.7279], ["O", 0.1481, 0.1786, 0.4404], ["Al", 0.9468, 0.5624, 0.5583], ["Al", 0.4467, 0.8351, 0.4796], ["H", 0.4998, 0.3255, 0.2004], ["H", 0.7301, 0.5999, 0.285], ["H", 0.7915, 0.0308, 0.3125], ["H", 0.9965, 0.2153, 0.2819], ["H", 0.8346, 0.9539, 0.9072], ["H", 0.2366, 0.3169, 0.8866], ["H", 0.8814, 0.2137, 0.9228], ["H", 0.4394, 0.4322, 0.8797]]}, "definitions": "The barrier for holes is the channel's valence edge less the insulator's, and that for electrons is the insulator's conduction edge less the channel's. By our own rule, the glass's valence edge passes over one filled level for every 20 anions, which in oxides usually puts it 0.2 to 0.7 eV under the highest, and with nitrogen can put it further. Its conduction edge passes over up to as many empty levels that are spread over fewer than ten atoms.", "run_times": ["r²SCAN and HSE06 on the channel in our DFT code, 2 runs (3 to 12 atoms): 10 to 58 s each on 16 vCPUs (AMD EPYC).", "melt, quench and vibrations of the glass with PET-MAD, 6 runs (125 atoms): 3,907 to 4,171 s each on 4 vCPUs (AMD EPYC).", "r²SCAN relaxation of the glass in our DFT code, 6 runs (125 atoms): 93 to 195 s each on 16 vCPUs (AMD EPYC).", "levels of the glass in our DFT code, once with HSE06 and twice with dielectric-dependent PBE0, 6 runs (125 atoms): 194 to 330 s each on 16 vCPUs (AMD EPYC).", "melt and quench of the film with PET-MAD, 16 runs (159 atoms): 2,422 to 4,992 s each on 4 vCPUs (AMD EPYC).", "relaxation of the sheet on the film with PET-MAD and D3, 16 runs (195 atoms): 284 to 959 s each on 4 vCPUs (AMD EPYC, Intel Xeon).", "r²SCAN+rVV10 relaxation of the stack in our DFT code, 16 runs (195 atoms): 62 to 202 s each on 16 vCPUs (AMD EPYC, Intel Xeon)."]}